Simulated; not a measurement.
{"defect": "interstitial H", "place": "0.9 Å into the amorphous Si₃N₄ from interface 1, Si(111) under Si₃N₄", "stack": "Si₃N₄ on Si(111)", "series": ["interstitial H in a stack of Si₃N₄ on Si(111), by its depth at interface 1, Si(111) under Si₃N₄"], "model": "The clean cell has 280 atoms and is 11.5 × 13.3 Å in the plane. It repeats 15 Å of Si and 12 Å of amorphous Si₃N₄, with no vacuum. In the plane the Si has r²SCAN's lattice constant (a = 5.444 Å). The film is one small network of about 2.8 g/cm³, which stands in for the glass. 15% of its atoms are H, which its band edges and permittivity leave out. The channel's atoms with one, two and three bonds to N number 11, 0 and 0 at interface 1, and 11, 0 and 0 at interface 2. The cell has one twofold N atom and one fourfold N atom. The cell is one of 48 networks that were annealed by switching bonds under a model of springs, with 25 H atoms on chosen sorts of site. The learned potential PET-MAD relaxed the lowest, and r²SCAN chose among eight for a low energy, a clean gap, a small field in the channel and a usual density. The cell was aged until 47 anneals and pushes with PET-MAD proposed nothing that r²SCAN put 0.01 eV lower. r²SCAN then relaxed its atoms and its period. A real interface has many local structures, and this is only one.", "method": "Plane-wave PAW DFT in our DFT code, with waves that fade out about a cutoff of 510 eV and end at 561, the one k-point (¼, ¼, ¼) and 0.01 eV of Gaussian smearing. The meta-GGA r²SCAN and the screened hybrid HSE06 each relaxed all the atoms, at a fixed lattice. The learned potential PET-MAD, which knows no charge, relaxed 74 starts near this site and proposed 28 forms. Rough neutral single points, and then the relaxed states' orbitals, suggested which charges could be stable with the Fermi level between about -1.5 and 2.7 eV on HSE06's scale below. No charge past ±4 was tried, nor past ±2 in a cell that differs from the clean one only by an O atom or an added H. r²SCAN relaxed the likeliest forms, and some that were built by rule, with the charge +1, 0 or −1. In each charge that it held, it also relaxed any new form among the lowest two that another learned potential found from those forms and 32 or more distortions. That search had two rounds, whose starts and forms are counted together, repeats included. The second had more and other distortions, and handed up to twice as many forms to r²SCAN. HSE06 relaxed the lowest of them and further starts, with the charge +1, 0 or −1. Each charge's lowest state was then solved again, in every functional, with a free spin and a search for lower electronic states. A charge counts only if it stays at the defect. Its periodic images are removed by this study's own solution of Komsa and Pasquarello's model, with a Gaussian charge and a fitted dipole between layers of calculated permittivity, lined up at the far atoms. As a check, HSE06 relaxed each state again in a cell of twice the area, without that search. A layer's band edges are calculated apart, in the same functional on a k-mesh, and lined up by the potential at its inner atoms. They are the bulk material's, and lack a thin layer's confinement, though a monolayer's are those of the lone sheet. A crystal's have r²SCAN's shift from spin–orbit coupling, which nothing else has, and a glass's lie in the tails of its bands. No energy has vibrations or temperature.", "known_errors": "Against 10 measured levels of dangling bonds at Si and SiC under SiO₂, HSE06 was 0.58 eV off on average (28% of the gap). That failed our check, as it did no better between like cases than predicting no change. On Si its +1/0 levels were on average 0.31 eV too low (28%), and its 0/−1 levels 0.13 eV too high (12%). On SiC those of a C adatom over a second-layer C, which may not be the measured centre, were 2.01 eV too high (62%). Against 46 measured levels of main-group defects in bulk crystals, placed in the middle of such stacks' channels, HSE06 gave a value for 43, and was 0.13 eV off on average (7% of the gap). That missed our marks, but beat predicting no change between like cases. Against 24 measured levels of transition metals placed likewise, HSE06 was 0.18 eV off on average (13% of the gap). That passed our check. Against 9 measured levels in insulators, which are less surely assigned, HSE06 gave a value for 7, and was 0.54 eV off on average (8% of the insulator's calculated gap), mostly too low. That missed our marks, but beat predicting no change between like cases. Against 36 measured valence offsets at insulators, HSE06 was 0.73 eV off on average (36% of their size), mostly too low. That missed our marks, but beat predicting no change between like cases. HSE06's isotropic hyperfine couplings were a median of 22% from 9 measured ones. That missed our marks, but beat predicting no change between like cases. This stack's HSE06 barrier for holes from Si into amorphous Si₃N₄, as a mean over its interfaces, is 0.50 eV (26%) under the median of 5 laboratories' measurements. This stack's HSE06 barrier for electrons from the valence edge of Si into amorphous Si₃N₄, as a mean over its interfaces, is 0.13 eV (4%) under one laboratory's measurement. At the nitride's K centre (a dangling bond on Si with three N behind it), HSE06 had the neutral's spin on that Si, as measured, at 6 of 6 sites, and the measured negative U at 2 of 6 sites (with no value at 1). The mean of its two levels was 1.22 eV too low (27% of the gap). This is no independent check. A 4×4 k-mesh moved r²SCAN's formation energies of seven defects by up to 0.03 eV (about 1%) in a stack on Si that is 12 Å wide, and a Si vacancy's by 0.18 eV (about 5%) in one of 11 Å. The search for forms had one round unless the method says two, and it can miss a lower one, above all in a glass. After one round, a harder search put some charge over 0.1 eV lower in r²SCAN in 18 of 70 random defects, by 0.55 eV on average (19% of those formation energies) and up to 1.3. After two, a third round did so in 8 of 50 others, by 0.47 eV on average (23% of those formation energies) and up to 1.0. A state with fewer than two unpaired electrons had our DFT code's light search for lower electronic states, and its standard one lowered none of 180 such states. In 139 defects, VASP's r²SCAN levels on the same structures differed by 0.02 eV on average (0.8% of the first layer's HSE06 gap).", "notes": ["In HSE06's charge 0 and −1 the H is no atom or hydride, but still a proton on an anion, and each electron beyond charge +1 lies on the stack's own atoms beside it.", "The defect may have further levels in its own layer's wider gap, since a charge whose orbital lies in the bands of Si can't be kept on it here.", "At a level outside the gap of Si, one of the two charges would in time give its carrier to those bands. It stays at the defect here, since this thin cell's gap is wider or its own atoms hold it."], "conventions": "Edges, levels and orbitals count from each functional's own valence edge of Si, where that layer comes nearest to the defect. A formation energy has the Fermi level there, and exchanges atoms with H₂ molecules. Atoms keep their numbers in the clean stack. The near atoms' places count from the defect's centre, with z across the layers. Each is at its periodic image nearest that, so a bond may cross the cell's edge. An IAO charge is an atom's charge in our DFT code's intrinsic atomic orbitals. A distortion includes any shift of whole layers against each other, which so small a cell can exaggerate.", "band_edges_eV": {"HSE06": {"Si": {"valence": 0.0, "conduction": 1.13}, "amorphous Si₃N₄": {"valence": -1.49, "conduction": 2.95}}, "HISS": {"Si": {"valence": 0.0, "conduction": 1.41}, "amorphous Si₃N₄": {"valence": -1.77, "conduction": 3.5}}, "TASK": {"Si": {"valence": 0.0, "conduction": 1.0}, "amorphous Si₃N₄": {"valence": -1.38, "conduction": 3.13}}, "r²SCAN": {"Si": {"valence": 0.0, "conduction": 0.76}, "amorphous Si₃N₄": {"valence": -1.16, "conduction": 2.4}}, "G₀W₀ from HSE06, in the bulk crystal, on HSE06's scale, with no like correction to the defect's levels": {"known_error": "G₀W₀'s edges aren't shown to be better than the hybrids'. It has no vertex terms or vibrations, its gap of Si is 1.41 eV, or 26% over the 1.12 measured at room temperature, and a start from r²SCAN made seven crystals' gaps 6 to 15% narrower.", "Si": {"valence": -0.55, "conduction": 0.86}}}, "lowest held charges as the Fermi level rises through the gap of Si": {"HSE06": ["+1"], "HISS": ["+1"], "TASK": ["+1"], "r²SCAN": ["+1"]}, "charge_transition_levels": [{"charges": "+1/0", "eV": {"HSE06": 1.89, "HISS": 2.16, "TASK": 1.42, "r²SCAN": 1.37}, "against Si": {"over the conduction edge": ["HSE06", "HISS", "TASK", "r²SCAN"]}, "in_HSE06": {"both_charges_can_be_the_lowest": false, "mass_weighted_distortion_angstrom_root_u": 11.1, "note": "The two charges differ in their bonds, so the distortion and any relaxation energy include that rebonding, which may have a barrier.", "from the edges of Si, eV": {"over_valence": 1.89, "under_conduction": -0.76}, "from the edges of amorphous Si₃N₄, eV": {"over_valence": 3.38, "under_conduction": 1.06}, "at the fixed atoms of charge 0": {"vertical_level_eV": 0.18, "relaxation_energy_eV": 1.71}, "eV in a cell of twice the area": 1.87}}, {"charges": "+1/−1", "eV": {"HSE06": 1.45, "HISS": 1.71, "TASK": 1.0, "r²SCAN": 1.05}, "against Si": {"over the conduction edge": ["HSE06", "HISS", "r²SCAN"], "in the gap": ["TASK"]}, "in_HSE06": {"both_charges_can_be_the_lowest": true, "mass_weighted_distortion_angstrom_root_u": 15.0, "note": "The two charges differ in their bonds, so the distortion and any relaxation energy include that rebonding, which may have a barrier.", "from the edges of Si, eV": {"over_valence": 1.45, "under_conduction": -0.33}, "from the edges of amorphous Si₃N₄, eV": {"over_valence": 2.94, "under_conduction": 1.5}, "eV in a cell of twice the area": 1.46}}, {"charges": "0/−1", "eV": {"HSE06": 1.02, "HISS": 1.25, "TASK": 0.59, "r²SCAN": 0.73}, "against Si": {"in the gap": ["HSE06", "HISS", "TASK", "r²SCAN"]}, "in_HSE06": {"both_charges_can_be_the_lowest": false, "mass_weighted_distortion_angstrom_root_u": 10.0, "note": "The two charges differ in their bonds, so the distortion and any relaxation energy include that rebonding, which may have a barrier.", "from the edges of Si, eV": {"over_valence": 1.02, "under_conduction": 0.11}, "from the edges of amorphous Si₃N₄, eV": {"over_valence": 2.51, "under_conduction": 1.94}, "eV in a cell of twice the area": 1.05}}], "U = E(q+1) + E(q−1) − 2E(q), in eV, by q": {"0": {"HSE06": -0.87, "HISS": -0.91, "TASK": -0.83, "r²SCAN": -0.64}}, "charge_states": [{"charge": "+1", "formation_energy_eV": {"HSE06": -1.19, "HISS": -1.48, "r²SCAN": -0.71}, "in_HSE06": {"net_spin_moment_mu_B": 0, "atoms": [{"atom": "H281", "bonds_angstrom": {"N235": 1.007}, "iao_charge": 0.3}, {"atom": "Si194", "bonds_angstrom": {"N238": 1.747, "N149": 1.763, "N262": 1.785, "N241": 1.811}, "bond_angles_degrees": [89.6, 100.3, 106.5, 113.2, 120.9, 122.4], "iao_charge": 1.45, "iao_charge_in_the_clean_stack": 1.46}, {"atom": "N235", "bonds_angstrom": {"H281": 1.007, "Si198": 1.705, "Si206": 1.707}, "bond_angles_degrees": [110.5, 117.6, 123.3], "iao_charge": -1.0, "iao_charge_in_the_clean_stack": -1.06}], "new_bonds_angstrom": {"Si194–N241": 1.81, "N235–H281": 1.01}, "broken_bonds_angstrom": {"Si194–N235": 3.45}, "largest_move_of_a_host_atom_angstrom": {"within 5 Å": 1.09, "beyond": 0.42}, "included_correction_for_periodic_images_eV": 0.1, "near_atoms_angstrom": {"N238": [0.07, 1.2, 0.32], "Si110": [0.7, 1.01, -1.38], "H281": [2.09, -0.38, 0.92], "H142": [-0.98, -1.14, 1.82], "Si187": [-1.46, 2.04, 0.5], "Si106": [0.84, -1.27, -2.15], "Si194": [0.9, 1.83, 1.72], "H150": [2.56, 1.5, 0.16], "N147": [-2.8, 1.22, -0.05], "Si120": [-1.15, -2.51, -1.58], "H148": [-3.13, 0.49, 0.59], "N235": [2.82, -1.01, 1.24], "N149": [2.57, 1.76, 1.14], "N141": [-1.28, -1.48, 2.73], "Si102": [-0.99, 2.09, -2.63], "N225": [-1.51, -3.21, 0.06], "Si109": [-2.95, 1.07, -1.79], "N262": [0.44, 1.33, 3.36], "Si198": [2.16, -2.22, 2.25], "N241": [1.0, 3.64, 1.74], "Si206": [4.39, -0.37, 1.44]}}, "change of HSE06's formation energy in a cell of twice the area, eV": 0.02, "higher_forms_without_the_electronic_search": {"r²SCAN": [{"eV_higher": 0.23, "net_spin_moment_mu_B": 0, "new_bonds_angstrom": {"H126–Si185": 1.54, "Si183–N223": 1.72, "N259–H281": 1.02}, "broken_bonds_angstrom": {"Si183–N259": 3.27, "Si185–N223": 2.57}}, {"eV_higher": 0.67, "net_spin_moment_mu_B": 0, "new_bonds_angstrom": {"N238–H281": 1.02}}, {"eV_higher": 1.13, "net_spin_moment_mu_B": 0, "new_bonds_angstrom": {"N235–H281": 1.03}}, {"eV_higher": 1.71, "net_spin_moment_mu_B": 0, "new_bonds_angstrom": {"Si106–H281": 1.64, "Si118–H281": 1.6}, "broken_bonds_angstrom": {"Si106–Si118": 3.08}}]}}, {"charge": "0", "formation_energy_eV": {"HSE06": 0.7, "HISS": 0.68, "r²SCAN": 0.66}, "in_HSE06": {"net_spin_moment_mu_B": 1, "atoms": [{"atom": "H281", "bonds_angstrom": {"N238": 1.012}, "iao_charge": 0.29}, {"atom": "Si110", "bonds_angstrom": {"Si102": 2.323, "Si106": 2.329, "Si98": 2.35}, "bond_angles_degrees": [113.8, 121.1, 121.5], "iao_charge": -0.09, "iao_charge_in_the_clean_stack": 0.43}, {"atom": "N238", "bonds_angstrom": {"H281": 1.012, "Si194": 1.729, "Si187": 1.754}, "bond_angles_degrees": [115.9, 116.4, 119.6], "iao_charge": -1.02, "iao_charge_in_the_clean_stack": -1.07}], "new_bonds_angstrom": {"N238–H281": 1.01}, "broken_bonds_angstrom": {"Si110–N238": 3.21}, "largest_move_of_a_host_atom_angstrom": {"within 5 Å": 0.79, "beyond": 0.12}, "hirshfeld_spins": {"Si110": 0.47}, "hyperfine_couplings_MHz": [{"atom": "Si110", "isotope": "Si-29", "isotropic": -109.5, "principal_values": [-248.1, -40.4, -40.0]}, {"atom": "Si86", "isotope": "Si-29", "isotropic": -47.4, "principal_values": [-52.1, -46.8, -43.3]}, {"atom": "Si94", "isotope": "Si-29", "isotropic": -43.3, "principal_values": [-47.9, -42.5, -39.7]}, {"atom": "Si102", "isotope": "Si-29", "isotropic": 16.4, "principal_values": [14.8, 15.2, 19.2]}], "localised_orbitals": [{"eV": 0.2, "spin": "up", "filling": 1.0, "share_on_the_near_atoms": 0.56, "largest_shares": {"Si110": 0.35}}], "included_correction_for_periodic_images_eV": 0.0, "near_atoms_angstrom": {"H281": [0.0, 0.0, 0.0], "N238": [-0.1, 0.59, 0.81], "Si194": [1.32, 0.83, 1.77], "Si187": [-1.27, 1.89, 0.68], "H142": [-1.01, -0.96, 1.99], "Si110": [1.04, 0.99, -2.16], "H150": [1.99, 1.94, 0.0], "Si106": [0.89, -1.33, -2.31], "N147": [-2.66, 1.19, -0.02], "N235": [2.48, -0.59, 1.57], "H148": [-3.04, 0.44, 0.55], "Si120": [-1.16, -2.49, -1.59], "N149": [2.28, 2.02, 0.98], "N141": [-1.35, -1.45, 2.81], "Si109": [-2.84, 1.1, -1.75], "N225": [-1.55, -3.16, 0.05], "Si102": [-0.92, 2.1, -2.7], "Si98": [3.12, 2.09, -2.24]}}, "change of HSE06's formation energy in a cell of twice the area, eV": 0.0, "higher_forms_without_the_electronic_search": {"r²SCAN": [{"eV_higher": 0.62, "net_spin_moment_mu_B": 1, "new_bonds_angstrom": {"Si120–H281": 1.5}, "broken_bonds_angstrom": {"Si101–Si120": 2.72}}]}}, {"charge": "−1", "formation_energy_eV": {"HSE06": 1.72, "HISS": 1.93, "r²SCAN": 1.39}, "in_HSE06": {"net_spin_moment_mu_B": 0, "atoms": [{"atom": "H281", "bonds_angstrom": {"N238": 1.018}, "iao_charge": 0.3}, {"atom": "Si110", "bonds_angstrom": {"Si106": 2.32, "Si194": 2.34, "Si98": 2.358, "Si102": 2.408}, "bond_angles_degrees": [98.4, 101.4, 106.5, 110.8, 115.9, 123.8], "iao_charge": -0.1, "iao_charge_in_the_clean_stack": 0.43}, {"atom": "N238", "bonds_angstrom": {"H281": 1.018, "Si194": 1.731, "Si187": 1.764}, "bond_angles_degrees": [103.5, 104.2, 128.4], "iao_charge": -1.01, "iao_charge_in_the_clean_stack": -1.07}, {"atom": "Si194", "bonds_angstrom": {"N149": 1.701, "N238": 1.731, "N235": 1.811, "Si110": 2.34}, "bond_angles_degrees": [96.7, 98.1, 106.4, 116.8, 118.1, 119.7], "iao_charge": 1.22, "iao_charge_in_the_clean_stack": 1.46}, {"atom": "N262", "bonds_angstrom": {"Si185": 1.594, "Si199": 1.612}, "bond_angles_degrees": [145.3], "iao_charge": -1.2, "iao_charge_in_the_clean_stack": -1.05}], "new_bonds_angstrom": {"Si110–Si194": 2.34, "N238–H281": 1.02}, "broken_bonds_angstrom": {"Si110–N238": 3.07, "Si194–N262": 3.8}, "largest_move_of_a_host_atom_angstrom": {"within 5 Å": 1.16, "beyond": 0.64}, "included_correction_for_periodic_images_eV": 0.07, "near_atoms_angstrom": {"H281": [-0.5, -0.13, 0.31], "N238": [-0.12, 0.6, 0.92], "Si194": [1.56, 0.62, 0.5], "Si110": [1.27, 0.78, -1.81], "Si187": [-1.29, 1.91, 0.82], "H142": [-0.97, -0.7, 2.2], "N147": [-2.62, 1.17, 0.05], "N235": [2.59, -0.7, 1.19], "Si106": [0.97, -1.44, -2.39], "H148": [-3.07, 0.46, 0.63], "Si120": [-1.1, -2.54, -1.62], "N149": [2.42, 2.07, 0.74], "Si102": [-0.71, 1.95, -2.54], "Si109": [-2.72, 1.06, -1.68], "N141": [-1.34, -1.41, 2.83], "N225": [-1.5, -3.18, 0.03], "H150": [3.17, 2.08, 0.05], "N262": [0.32, 1.45, 4.0], "Si98": [3.21, 2.02, -2.32], "Si185": [0.91, 0.06, 4.51], "Si199": [-1.0, 2.38, 3.94]}}, "change of HSE06's formation energy in a cell of twice the area, eV": 0.04, "higher_forms_without_the_electronic_search": {"HSE06": [{"eV_higher": 0.12, "net_spin_moment_mu_B": 0, "new_bonds_angstrom": {"N238–H281": 1.02}, "broken_bonds_angstrom": {"Si110–N238": 3.59}}], "r²SCAN": [{"eV_higher": 0.16, "net_spin_moment_mu_B": 0, "new_bonds_angstrom": {"N238–H281": 1.02}, "broken_bonds_angstrom": {"Si110–N238": 3.55}}, {"eV_higher": 0.23, "net_spin_moment_mu_B": 0, "new_bonds_angstrom": {"Si120–H281": 1.52}}, {"eV_higher": 0.43, "net_spin_moment_mu_B": 0, "new_bonds_angstrom": {"Si106–H281": 1.52}, "broken_bonds_angstrom": {"Si94–Si106": 2.97}}, {"eV_higher": 0.57, "net_spin_moment_mu_B": 0, "new_bonds_angstrom": {"Si110–H281": 1.54}}, {"eV_higher": 1.21, "net_spin_moment_mu_B": 0, "new_bonds_angstrom": {"H121–H281": 0.75}, "broken_bonds_angstrom": {"Si118–H121": 3.32}}]}}], "agreement_of_the_functionals": {"formation_energies_of_one_sign": "3 of 3"}, "levels_in_a_second_code_eV": {"about": "Single points in VASP 6.6.1, at 600 eV in r²SCAN and 450 eV in HSE06, on the same structures, in the lowest of the spins tried and with no test of where the charge lies, with the same correction, and lined up with our DFT code's band edges by the middle of the clean cell's gap.", "r²SCAN": {"+1/0": 1.38, "+1/−1": 1.05, "0/−1": 0.72}, "HSE06": {"+1/0": 1.89, "+1/−1": 1.45, "0/−1": 1.01}}, "run_times": ["r²SCAN relaxation in our DFT code, 27 runs (280 to 281 atoms): 68 to 710 s each on 16 vCPUs (AMD EPYC, AMD EPYC 9755, Intel Xeon, Intel Xeon 6975P-C).", "search of the defect's forms with the learned potential PET-MAD, 2 runs (281 atoms): 456 to 885 s each on 16 vCPUs (AMD EPYC, Intel Xeon).", "r²SCAN single point with a search for lower states in our DFT code, 5 runs (280 to 281 atoms): 126 to 736 s each on 16 vCPUs (AMD EPYC, Intel Xeon).", "r²SCAN rough single points on the proposed forms in our DFT code, 8 runs (281 atoms): 35 to 296 s each on 16 vCPUs (AMD EPYC, Intel Xeon).", "relaxations with a learned potential, and not DFT, 6 runs (281 atoms): 8 to 16 s each on one shared H100.", "HSE06 relaxation in our DFT code, 5 runs (280 to 281 atoms): 313 to 1,253 s each on 16 vCPUs (AMD EPYC, Intel Xeon).", "HSE06 single point with a search for lower states in our DFT code (280 atoms): 31 s on one H200.", "HSE06 single point with a search for lower states in our DFT code, 4 runs (281 atoms): 562 to 1,218 s each on 32 vCPUs (AMD EPYC, Intel Xeon).", "HISS single point with a search for lower states in our DFT code, 3 runs (281 atoms): 591 to 1,543 s each on 32 vCPUs (AMD EPYC, Intel Xeon).", "HISS single point with a search for lower states in our DFT code (280 atoms): 64 s on one H200.", "TASK single point with a search for lower states in our DFT code, 4 runs (280 to 281 atoms): 109 to 488 s each on 16 vCPUs (AMD EPYC, Intel Xeon).", "HSE06 relaxation in our DFT code (560 atoms): 37 s on one H200.", "HSE06 relaxation in our DFT code, 3 runs (561 atoms): 37 to 70 s each on one H100."]}